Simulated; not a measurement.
{"formula": "CrPO4", "space_group": "Pnma", "property": "band gap", "method": {"name": "HSE06, without phonons or spin–orbit coupling", "program": "dft", "known_error": "In our tests on 44 magnetic insulators of 3d metals, HSE06 missed the measured gap, mostly an edge of absorption, by 0.7 eV on average, and was usually too wide."}, "notes": ["HSE06's band edges were sought on its k-mesh, at points where the ground state's bands lie at or near their edges, and where its own levels pointed to a narrower gap. So a place that symmetry doesn't fix is usually taken from those bands, and is only rough.", "Excitations within a partly filled d shell can absorb light far below this gap.", "Coordinates of k are in the reciprocal axes of the conventional cell.", "The remaining notes are on the crystal's structure and ground state.", "r²SCAN+U can choose the wrong magnetic order, or give one to a crystal that really has none."], "structure": {"cell": {"a": 8.623, "b": 6.275, "c": 4.674}, "sites": [["Cr", "4a", 0, 0, 0], ["P", "4c", 0.1767, 0.25, 0.4776], ["O", "4c", 0.1183, 0.25, 0.7962], ["O", "4c", 0.3587, 0.25, 0.4419], ["O", "8d", 0.1228, 0.0468, 0.3364]], "relaxed_in": "r²SCAN+U (U = 1 eV on Cr)", "starting_structure": "a calculated one from the Alexandria database"}, "values": {"band_gap_eV": 4.4, "gap_type": "indirect", "valence_top_at": "near k = (0, 0.19, 0.49)", "conduction_bottom_at": "near k = (0.08, 0.32, 0.2)", "least_direct_gap_eV": 4.46, "least_direct_gap_at": "near k = (0, 0.13, 0.43)", "sizes_of_the_largest_moments_within_atomic_spheres_μB": {"Cr": 2.42}}, "measured": ["Measured on CrPO4 (β, CrVO4 type, Cmcm): ordered moment 2.5 μB (for Cr, neutron diffraction).", "Measured on CrPO4 (Cmcm): ordered moment 2.55 μB (for Cr, give or take 0.1, at 5 K, by neutron diffraction, on a powder).", "Measured on CrPO4 (Cmcm): ordered moment 2.55 μB (for Cr, 5 K, powder neutron diffraction)."], "ground_state": {"method": "r²SCAN+U", "program": "dft", "energy_above_hull_meV_per_atom": 13, "band_gap_eV": 2.85, "magnetic_order": "antiferromagnetic"}, "notes_on_the_results": {"notes": ["The remaining notes are on the crystal's structure and ground state.", "The crystal lies 13 meV per atom above another structure of this formula, a measured one (COD 1544344) in space group Imma."]}, "run_times": {"this_property": ["HSE06 single point with band energies (24 atoms, 32 k-points, bands at 4 k-points, spin-polarised): 47 s on 16 vCPUs (AMD EPYC)."]}}